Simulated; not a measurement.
{"formula": "CoNi2InC", "space_group": "P4/mmm", "property": "electric field gradients and quadrupole couplings", "method": {"name": "r²SCAN", "program": "our DFT code", "known_error": "In our tests on 74 crystals, none a known magnet or with a U, 83 quadrupole couplings lay typically 10% from the measured ones, but small ones can be far off, and in four salts with nearly degenerate d orbitals Fe's Mössbauer splittings were mostly 1.6 to 3 times too large."}, "notes": ["The gradients are for atoms at rest. Vzz is the tensor's principal value of largest size. A coupling is the size of eQVzz/h, for the isotope's tabulated quadrupole moment Q (Stone, IAEA, INDC(NDS)-0833, 2021).", "Spin–orbit coupling is left out, which can move the gradients at and beside In. In our tests it moved some heavy elements' by next to nothing, and Bi's in Bi₂Se₃ by over half.", "The gradient at Ni is less sure than the known error says. In our repeats of gradients over 0.3 × 10²¹ V/m² that passed our other checks, our DFT code's and VASP's sizes differed by over a quarter at 17 of 48 sites of Ni and 12 of 44 of Ir, against 4% of all others.", "The gradients are those of the magnetic state, whose order, uneven filling of the orbitals or slight distortion can give a site a gradient or an asymmetry that the structure's symmetry forbids. Where it makes a site's atoms differ, the largest is given. An NQR line leaves out the hyperfine field of that order, which would split it.", "The remaining notes are on the crystal's structure and ground state.", "r²SCAN puts the magnetic metals Cr, Fe and Co too low in energy beside many of their compounds, so one that has been made can seem unstable, most of all where that element is among its competing phases.", "r²SCAN can give a metal moments that are too large, or that the real one lacks, and can choose the wrong order."], "caution": "Some of these results are doubtful; see the notes after them.", "values": {"sites": {"Co": {"Vzz_1e21_V_per_m2": 0.27, "asymmetry": 0.0, "isotope": "59Co", "quadrupole_coupling_size_MHz": 2.78, "highest_NQR_line_MHz": 0.595}, "Ni": {"Vzz_1e21_V_per_m2": -2.12, "asymmetry": 0.22, "isotope": "61Ni", "quadrupole_coupling_size_MHz": 8.32, "highest_NQR_line_MHz": 4.19}, "In": {"Vzz_1e21_V_per_m2": 1.91, "asymmetry": 0.0, "Vzz_axis": "along c", "isotope": "115In", "quadrupole_coupling_size_MHz": 35.6, "highest_NQR_line_MHz": 5.94}, "C": {"Vzz_1e21_V_per_m2": -0.5, "asymmetry": 0.0}}}, "structure": {"cell": {"a": 3.857, "c": 3.796}, "sites": [["Co", "1a", 0, 0, 0], ["Ni", "2e", 0, 0.5, 0.5], ["In", "1c", 0.5, 0.5, 0], ["C", "1b", 0, 0, 0.5]], "relaxed_in": "r²SCAN", "starting_structure": "a calculated one from the Alexandria database"}, "ground_state": {"method": "r²SCAN", "program": "our DFT code", "energy_above_hull_meV_per_atom": 98, "magnetic_order": "ferromagnetic"}, "notes_on_the_results": {"notes": ["By Löwdin's projections, In's p orbital along the axis of Vzz holds 0.81 electrons, and the two across it 0.84 each on average. These counts move charge from anions to cations, so they compare only between sites with like neighbours, and to about 0.03 electron. In our tests an imbalance of under 0.2 electron followed the gradient poorly.", "At Co, Ni and C, a coarser mesh of k-points may change the gradient by up to a quarter, or by 0.04 × 10²¹ V/m² where it is small."]}, "run_times": {"this_property": ["Our DFT code, r²SCAN single point with electric field gradients (5 atoms, 6,750 k-points, spin-polarised): 48 s on 16 vCPUs (AMD EPYC).", "Our DFT code, r²SCAN single point with electric field gradients (5 atoms, 3,168 k-points, spin-polarised): 80 s on 4 vCPUs (AMD EPYC).", "Our DFT code, r²SCAN single point (5 atoms, 1,458 k-points, spin-polarised): 47 s on 4 vCPUs (AMD EPYC).", "Together these used 21 vCPU-minutes."]}}